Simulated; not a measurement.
{"formula": "HfZr6Zn", "space_group": "Pm-3", "property": "orbital make-up of the electronic states", "method": {"name": "r²SCAN, with Löwdin's projections of the states", "program": "our DFT code", "known_error": "In our tests on 61 crystals, our DFT code and VASP agreed within 0.05 eV on a centre and 1 point on a share nine times in ten, but another choice of orbitals often changes a share by 10 to 60% of itself, and typically moves a centre by 0.1 eV, or by 0.3 for an early metal's d and 0.7 for a metal's p."}, "notes": ["Our DFT code projects the states on free atoms' orbitals, made orthogonal by Löwdin's method, and our own script averages over energy, so counts and shares are approximate.", "A shell's centre is the mean energy of the middle 80% of its filled states, over all its element's atoms, and its marks are the means around their 10% and 90% points. Its count includes its share of the bonds, so a formally empty shell has one too.", "In our tests against measurement (in arXiv:1505.05245 and arXiv:2007.11150), r²SCAN put the d states of Zn and Cd 1.6 to 3.2 eV too high.", "Energies are from the Fermi level, and states are counted down to −17 eV. A shell may have gaps between its marks, so its centre is a mean and needn't be a level. Weight in a distant band can pull a mark far out, and the centre too.", "Densities of states are of both spins, and are converged to about 5%, except beside narrow peaks and in dips. Those at the Fermi level are averaged over about 0.1 eV, so beside a steep edge they take in its tail.", "The rest of the states lies in shells that aren't named, such as most elements' outer s, or in no orbital, as between the atoms. Most metals' empty p shells aren't projected on, so their neighbours' counts and shares take in part of that weight.", "These states are calculated without spin–orbit coupling, which would split Hf 5d."], "values": {"filled_shells": {"Hf 5d": {"electrons_per_atom": 3.0, "centre_eV": -1.21, "lower_mark_eV": -2.5, "upper_mark_eV": -0.2}, "Zr 4d": {"electrons_per_atom": 3.2, "centre_eV": -1.19, "lower_mark_eV": -2.8, "upper_mark_eV": -0.2}, "Zn 3d": {"electrons_per_atom": 9.9, "centre_eV": -6.78, "lower_mark_eV": -6.8, "upper_mark_eV": -6.7}}, "states_at_the_fermi_level_per_eV_per_atom": 1.37, "mean_states_per_eV_per_atom_in_ranges_from_the_fermi_level": {"−1.5 to 0 eV": 1.33, "−0.3 to 0 eV": 1.33, "0 to 0.3 eV": 1.14, "0 to 1.5 eV": 1.0}, "shares_at_the_fermi_level_percent": {"Zr 4d": 73, "Hf 5d": 12, "the rest": 15}, "states_at_the_fermi_level_per_eV_per_atom_of_its_element": {"Hf 5d": 1.33, "Zr 4d": 1.33, "Zn 3d": 0.014}}, "structure": {"cell": {"a": 5.594}, "sites": [["Hf", "1a", 0, 0, 0], ["Zr", "6f", 0.2551, 0, 0.5], ["Zn", "1b", 0.5, 0.5, 0.5]], "relaxed_in": "r²SCAN", "starting_structure": "a calculated one from the Alexandria database"}, "ground_state": {"method": "r²SCAN", "program": "our DFT code", "energy_above_hull_meV_per_atom": 117, "magnetic_order": "none"}, "notes_on_the_results": {"notes": ["Within 1.5 eV of the Fermi level the density of states, per eV and atom and averaged over about 0.1 eV, is highest (2.25) at −0.75 eV. It stays above half of that from −0.97 to +0.13 eV. Within 1.5 eV of the Fermi level it is lowest (0.54) at the lower end of that range."]}, "run_times": {"this_property": ["Our DFT code, r²SCAN single point with density of states (8 atoms, 7×7×7 k-mesh, 12×12×12 k-mesh for the density of states): 44 s on 4 vCPUs (Intel Xeon)."]}}